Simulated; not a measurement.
{"formula": "Ba4BiSbO", "space_group": "I4mm", "property": "effective masses", "method": {"name": "r²SCAN+rVV10 without spin–orbit coupling or phonons, as the bare bands' conductivity masses, averaged over each edge's carriers at 300 K", "program": "The DFT code and BoltzTraP2 26.3.1", "known_error": "Without spin–orbit coupling, masses in compounds of Tl, Pb, Bi, Po or At can be far off, and in our tests on two lead chalcogenides were about four times the measured ones or more."}, "notes": ["A carrier's mass is the harmonic mean over directions.", "The distance to the next band is the least at one k-point, among the states within 0.1 eV of the edge.", "Spin–orbit coupling on its heavy atoms can change the masses markedly.", "Coordinates of k are in the reciprocal axes of the conventional cell.", "The remaining notes are on the crystal's structure and ground state.", "The ground state's two gaps alone don't show whether spin–orbit coupling has inverted the bands.", "Without spin–orbit coupling, the gap in r²SCAN+rVV10 of a compound of Pb, Bi or Po can be far wider than the real one, as it is in PbTe and Bi₂Te₃.", "With spin–orbit coupling a gap in r²SCAN+rVV10 is usually too narrow, unless the bands are inverted, so it needn't be nearer the real one than the gap without."], "caution": "Some of these results are doubtful; see the notes after them.", "structure": {"cell": {"a": 5.237, "c": 18.7}, "sites": [["Ba", "2a", 0, 0, 0], ["Ba", "2a", 0, 0, 0.3462], ["Ba", "4b", 0, 0.5, 0.1625], ["Bi", "2a", 0, 0, 0.8028], ["Sb", "2a", 0, 0, 0.5291], ["O", "2a", 0, 0, 0.1426]], "relaxed_in": "r²SCAN+rVV10", "starting_structure": "a calculated one from the Open Quantum Materials Database"}, "values": {"electron_mass_mₑ": 0.25, "electron_masses_by_direction_mₑ": {"in the ab plane": 0.19, "along c": 0.9}, "electron_density_of_states_mass_mₑ": 0.29, "effective_density_of_conduction_states_at_300_K_per_cm3": 4e+18, "conduction_bottom_at": "zone-boundary point k = (0, 0, 1)", "distance_to_the_next_conduction_band_eV": 0.29, "hole_mass_mₑ": 0.34, "hole_masses_by_direction_mₑ": {"in the ab plane": 0.24, "along c": 2.4}, "hole_density_of_states_mass_mₑ": 0.85, "effective_density_of_valence_states_at_300_K_per_cm3": 2e+19, "valence_top_at": "zone-boundary point k = (0, 0, 1)", "distance_to_the_next_valence_band_eV": 0.0}, "ground_state": {"method": "r²SCAN+rVV10", "program": "dft", "energy_above_hull_meV_per_atom": 0, "magnetic_order": "none"}, "notes_on_the_results": {"notes": ["Two bands meet at the valence top.", "Spin–orbit coupling may invert these bands, which would make these masses false.", "The remaining notes are on the crystal's structure and ground state.", "The crystal's relaxation moved far from the starting structure."]}, "run_times": {"this_property": ["r²SCAN+rVV10 single point with band energies, 3 runs (7 atoms, 100 k-points): from 13 s (bands at 1 k-point) to 26 s (bands at 65 k-points) on 4 vCPUs (AMD EPYC), summing to 57 s.", "r²SCAN+rVV10 single point with band energies, 4 runs (7 atoms, 100 k-points): from 13 s (bands at 208 k-points) to 26 s (bands at 320 k-points) on 16 vCPUs (AMD EPYC), summing to 72 s.", "BoltzTraP2, band interpolation and Boltzmann transport (7 atoms, 6 bands, 386 irreducible k-points): 9 s on 4 vCPUs (Intel Xeon).", "Together these used 24 vCPU-minutes."]}}